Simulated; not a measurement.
{"formula": "Rb2S2", "space_group": "P-62m", "property": "Seebeck coefficient against doping and temperature", "of": {"carriers": "electrons"}, "method": {"name": "Boltzmann equation at a constant relaxation time, on r²SCAN's bands with spin–orbit coupling and without rVV10", "program": "The DFT code and BoltzTraP2 26.3.1", "known_error": "In our only tests with gaps over 1 eV in r²SCAN, on three oxides and TiCoSb, whose gaps reach 2.2 eV, it fell short of all 14 measured coefficients, typically by a third."}, "notes": ["BoltzTraP2 interpolated the bands from 123 k-points that symmetry leaves distinct, and misses further points near the edges by about 1 meV.", "Each mass is that of one parabolic band with as many electrons and the same conductivity or Seebeck coefficient.", "While one sign of carrier conducts, the coefficient depends on how the relaxation time changes with energy, and not on its length. The second set of values has scattering in proportion to the density of states, which in doped crystals missed measurements by more, nearly always falling short, and sometimes had the wrong sign.", "Doping only moves the Fermi level in the static crystal's bands, which is crude at 10²¹ per cm³. Phonon drag and polarons are left out, and whether the crystal can be so doped or so heated isn't calculated.", "The remaining notes are on the crystal's structure and ground state.", "The gap in r²SCAN+rVV10 is typically 20 to 30% too narrow, by our tests."], "caution": "Some of these results are doubtful; see the notes after them.", "structure": {"cell": {"a": 8.855, "c": 5.981}, "sites": [["Rb", "3f", 0.3054, 0, 0], ["Rb", "3g", 0.6408, 0, 0.5], ["S", "2e", 0, 0, 0.3228], ["S", "4h", "1/3", "2/3", 0.1786]], "relaxed_in": "r²SCAN+rVV10", "starting_structure": "a calculated one from the Materials Project"}, "values": {"net_doping_per_cm3": [1e+18, 1e+19, 1e+20, 1e+21], "seebeck_coefficient_microvolt_per_K": {"300 K": [-464, -270, -108, -47], "600 K": [-568, -372, -191, -89], "900 K": [-641, -444, -257, -120]}, "seebeck_coefficient_with_scattering_by_density_of_states_microvolt_per_K": {"300 K": [-407, -216, -65, 2], "600 K": [-498, -302, -122, -27], "900 K": [-557, -360, -172, -63]}, "seebeck_coefficient_by_axis_microvolt_per_K": {"a": {"300 K": [-455, -261, -95, 5], "600 K": [-537, -340, -151, -7], "900 K": [-582, -384, -190, -26]}, "c": {"300 K": [-466, -273, -112, -51], "600 K": [-576, -380, -200, -95], "900 K": [-654, -457, -269, -127]}}, "conductivity_over_relaxation_time_1e18_per_ohm_m_s": {"300 K": [0.051, 0.51, 4.9, 39], "600 K": [0.048, 0.48, 4.7, 39], "900 K": [0.045, 0.45, 4.4, 38]}, "conductivity_over_relaxation_time_by_axis_1e18_per_ohm_m_s": {"a": {"300 K": [0.019, 0.19, 1.7, 4.4], "600 K": [0.015, 0.15, 1.4, 4.4], "900 K": [0.012, 0.12, 1.0, 4.1]}, "c": {"300 K": [0.12, 1.2, 11, 110], "600 K": [0.11, 1.1, 11, 110], "900 K": [0.11, 1.1, 11, 110]}}, "fermi_level_above_the_conduction_band_bottom_eV": {"300 K": [-0.07, -0.01, 0.09, 0.33], "600 K": [-0.21, -0.08, 0.06, 0.31], "900 K": [-0.37, -0.19, 0.01, 0.29]}, "conductivity_mass_in_electron_masses": {"300 K": [0.55, 0.55, 0.57, 0.72], "600 K": [0.58, 0.59, 0.6, 0.72], "900 K": [0.63, 0.63, 0.64, 0.74]}, "seebeck_mass_in_electron_masses": {"300 K": [0.79, 0.8, 0.85, 1.6], "600 K": [0.89, 0.9, 0.96, 1.6], "900 K": [1.0, 1.1, 1.1, 1.5]}, "highest_power_factor_over_relaxation_time_1e10_W_per_m_K2_s": {"300 K": 8.6, "600 K": 31, "900 K": 55}, "doping_at_that_power_factor_per_cm3": {"300 K": 1e+21, "600 K": 1e+21, "900 K": 1e+21}, "seebeck_coefficient_at_that_power_factor_microvolt_per_K": {"300 K": -47, "600 K": -89, "900 K": -120}, "with_a_coefficient_of_at_least_100_microvolt_per_K": {"highest_power_factor_over_relaxation_time_1e10_W_per_m_K2_s": {"300 K": 5.7, "600 K": 26}, "doping_at_that_power_factor_per_cm3": {"300 K": 8e+19, "600 K": 6e+20}, "seebeck_coefficient_at_that_power_factor_microvolt_per_K": {"300 K": -118, "600 K": -100}}, "gap_of_these_bands_eV": 1.87}, "ground_state": {"method": "r²SCAN+rVV10", "program": "dft", "energy_above_hull_meV_per_atom": 0, "magnetic_order": "none"}, "notes_on_the_results": {"notes": ["The bands have a gap of 1.87 eV, against a gap of 1.89 eV without spin–orbit coupling.", "Within 0.3 eV of their bottom, the conduction bands have minima at A (one valley) and at A (one valley, 0.30 eV higher). Valleys with a barrier of under 15 meV between them count as one.", "The values without an axis are for grains of all orientations side by side. It can conduct under 5% as well in the plane of a and b as it does at best, so the coefficient there is of little use.", "The highest power factor is sought among the dopings of 10¹⁷ to 10²¹ per cm³ that give the coefficient the carriers' own sign, and leave the Fermi level within 0.5 eV of the gap. At 300, 600 and 900 K it is still rising at one of those limits. At 300 and 600 K its coefficient is under 100 μV/K in size, so the carriers' own conduction of heat would leave a poor thermoelectric."]}, "run_times": {"this_property": ["r²SCAN single point, 2 runs (12 atoms): 10 s (36 k-points) and 16 s (175 k-points) on 4 vCPUs (AMD EPYC).", "r²SCAN single point with band energies (12 atoms, 36 k-points, bands at 45 k-points): 9 s on 16 vCPUs (AMD EPYC).", "r²SCAN single point with band energies, 2 runs (12 atoms, 36 k-points): 13 s (bands at 13 k-points) and 15 s (bands at 11 k-points) on 4 vCPUs (AMD EPYC).", "r²SCAN+SOC single point with band energies, 2 runs (12 atoms, 36 k-points): 56 s (bands at 44 k-points) and 78 s (bands at 20 k-points) on 4 vCPUs (Intel Xeon).", "r²SCAN+SOC single point with band energies (12 atoms, 36 k-points, bands at 99 k-points): 4 s on one H100 GPU.", "BoltzTraP2, band interpolation and Boltzmann transport (12 atoms, 18 bands, 123 irreducible k-points): 5 s on 4 vCPUs (AMD EPYC).", "BoltzTraP2, band interpolation and search for valleys (12 atoms, 18 bands, 123 irreducible k-points): 3 s on 4 vCPUs (AMD EPYC).", "Together these used 15 vCPU-minutes and 4 s of an H100."]}}